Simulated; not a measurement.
{"formula": "KMgBO3", "space_group": "P2_13", "property": "elastic stiffness", "method": {"name": "r²SCAN, from the stresses under strains of about 1% with the atoms relaxed, at 0 K", "program": "dft", "known_error": "In our tests of r²SCAN on semiconductors and insulators without moments, the bulk modulus was typically 6% from the measured one (167 crystals), and the shear modulus 4%, mostly too high (57)."}, "notes": ["The constants are the independent ones, in Voigt's notation.", "The first three moduli are a polycrystal's, as Hill's means of Reuss's and Voigt's bounds, and they give the sound speeds and the Debye temperature. The hydrostatic bulk modulus is a single crystal's, in the limit of zero pressure. The minimum conductivity is Cahill's estimate of what vibrations alone would carry in the same solid fully disordered, at high temperature, and isn't the crystal's.", "An elastically stable crystal can still have unstable vibrations.", "The remaining notes are on the crystal's structure and ground state.", "The gap in r²SCAN is typically 20 to 30% too narrow, by our tests."], "structure": {"cell": {"a": 6.813}, "sites": [["K", "4a", 0.1152, 0.1152, 0.1152], ["Mg", "4a", 0.3939, 0.3939, 0.3939], ["B", "4a", 0.8444, 0.8444, 0.8444], ["O", "12b", 0.0047, 0.3345, 0.7891]], "relaxed_in": "r²SCAN", "starting_structure": "a measured one from the Crystallography Open Database"}, "values": {"bulk_modulus_GPa": 62.1, "shear_modulus_GPa": 26.0, "young_modulus_GPa": 68.6, "poisson_ratio": 0.32, "elastically_stable": true, "elastic_constants_GPa": {"C11": 91.8, "C12": 47.2, "C44": 28.9}, "density_g_per_cm3": 2.57, "hydrostatic_bulk_modulus_GPa": 62.1, "bulk_modulus_bounds_GPa": [62.1, 62.1], "shear_modulus_bounds_GPa": [25.8, 26.3], "universal_anisotropy_index": 0.08, "bulk_over_shear_modulus": 2.38, "young_moduli_along_x_y_z_GPa": [59.7, 59.7, 59.7], "linear_compressibilities_along_x_y_z_per_TPa": [5.37, 5.37, 5.37], "longitudinal_sound_speed_km_per_s": 6.14, "transverse_sound_speed_km_per_s": 3.19, "mean_sound_speed_km_per_s": 3.57, "debye_temperature_K": 449, "minimum_lattice_thermal_conductivity_W_per_m_K": 1.2}, "measured": ["Measured: density 2.543 g/cm³ (powder, X-ray density, X-ray diffraction)."], "ground_state": {"method": "r²SCAN", "program": "dft", "energy_above_hull_meV_per_atom": 1, "magnetic_order": "none"}, "run_times": {"this_property": ["r²SCAN relaxation in a fixed cell for the elastic constants, 3 runs (24 atoms, 54 k-points): from 8 s (1 step) to 28 s (5 steps) on 16 vCPUs (AMD EPYC), summing to 60 s."]}}